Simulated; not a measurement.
{"subject": "A step of wet etching: the Sc–N bond of Sc(OH)₂(H₂O)–NHSc(OH)₂(H₂O), attacked in water by HF with H₃O⁺, with 3 further water molecules", "context": "The cluster is a free molecule that stands for one site of ScN, with no lattice to hold it. A metal starts with at most four neighbours here, fewer than it has in many solids, and so may react far more easily than its film. Its levels include its uptake of water, which is taken to be fast, so they aren't like for like with a nonmetal's. It can take up only the case's own few waters, which it shares with any second metal, so it may still have too few. The etchant is met in acidified HF. Clusters and etchants are crossed systematically, so this needn't be a workable etch, and one step's rate isn't a film's etch rate.", "cluster_smiles": "[OH][Sc]([OH])(<-[OH2])[NH:2][Sc:1]([OH])([OH])<-[OH2]", "etchant_smiles": "[FH:3].[OH3+]", "numbered_atoms": "1 is the centre, 2 leaves it, and 3 or an atom like it attacks. Protons on N, O, S and halogens are free to move, so the names are of the starting forms.", "total_charge": 1, "method": {"search": "A learned potential (OrbMol-v2), with a correction for the solvent that we fitted to DFT, searched at random for the complexes, intermediates and saddles, with protons passing directly or by way of the other molecules. It kept only paths on which the named etchant breaks the named bond, though a water may bind the centre too, and which leave the cluster's other bonds whole. So an attack by another of the molecules, on another bond or on a capping group may be faster. It also left out structures with a further bridge to a metal, which can be much lower. Most of that search ran on a quicker network that we taught to copy the potential, which then refined the lowest. A second search tried more of the waters on each metal, and other ways of sharing them and their protons, at the minima and saddles of the likelier paths, and a third did so again at those that then seemed to decide the barrier. DFT converged those that seemed clearly lower, and ωB97M-V chose among them. B3LYP-D4 binds each of a metal's ligands about 10 kJ/mol more weakly than ωB97M-V. That, and its liking for H₃O⁺, were then allowed for in choosing those forms, the paths and the side wells. All structures are closed shells, so no path by way of radicals, or of the solid's own electrons and holes, was searched.", "structures_and_vibrations": "B3LYP-D4 in PySCF, in a C-PCM continuum of water with SMD's radii (but at least 2 Å for metals), then converged the lowest candidates, followed each saddle downhill to both its ends by relaxations in short steps, and gave the vibrations, by differences of its forces. Its basis is def2-SVP on H to F, and def2-TZVP on heavier atoms without the main groups' f functions, with diffuse functions on N, chalcogens and halogens. Every structure, vibration and energy here is from DFT or beyond. ", "energies": "Final energies are single points by PySCF, in the def2-TZVPD basis with density fitting, in SMD's continuum of water at 25 °C, with SMD18's radii for Br and I and at least 2 Å for each metal. Elements past Kr have def2's scalar-relativistic core potentials, and there is no other relativity, no spin–orbit coupling and no counterpoise correction. The second continuum is C-PCM, with 1.2 times the van der Waals radii (1.32 Å for H, and at least 2.4 Å for metals) and no surface tensions. The values in a vacuum are on the same structures. There most ions with two or more negative charges don't bind their last electrons, which only the basis holds in. CCSD(T) is a composite estimate of its basis limit in a vacuum, with ωB97M-V's solvation energy added: Hartree–Fock in quadruple zeta, MP2's correlation extrapolated from triple and quadruple zeta (both by PySCF), and Psi4's DLPNO-CCSD(T) less its local MP2 in triple zeta, with its normal cut-offs, but for a tight one on pairs and looser ones on triples. The bases are jun-cc-pV(n+d)Z for H, B to F and Al to Cl, cc-pwCVnZ for the d block, and aug-cc-pwCVnZ less its highest diffuse shell for the heavier p block, with core potentials from Cu on. The d block's outer cores and the heavier p block's d shells are correlated, and other cores are frozen. On 14 small reactions of ours, the local approximation was 0.014 eV (0.6% of their mean size) from canonical CCSD(T) on average, and at most 0.04 eV (3%), and bound every complex a little too weakly.", "charges_and_bond_orders": "Charges, Wiberg's bond orders (both in intrinsic atomic orbitals) and frontier levels are ωB97M-V's in SMD. Atoms are numbered by their lines in that point's own structure, and angles are in degrees.", "free_energies": "A free energy adds to each method's energy the zero-point and thermal terms of a rigid rotor and harmonic oscillator, with Grimme's free-rotor entropy for soft modes, at 1 mol/L. Each state is the lowest arrangement that was found for it, with no symmetry number or entropy of conformers, so values are for one bond. Changes of conformer and of hydrogen bonds, the moves of protons away from an intermediate's centre or within the reactants' and products' complexes, and a metal's uptake of water are all taken to be fast.", "barriers_and_rates": "The barrier is the largest rise in free energy along the path, from the separate reactants, their complex, or any intermediate that is reached before that rise's top. B3LYP-D4, with estimated thermal terms, judges which minima off the path are so reached. But where such a minimum seemed deep enough to raise the barrier, and its way in lay within about 30 kJ/mol of that top, ωB97M-V at 25 °C settles it for all methods. Every method's barrier is along the path that is lowest by ωB97M-V, which needn't be its own lowest. Rates are Eyring's, with no tunnelling or recrossing. The continuum is that of pure water at 25 °C at every temperature, which is a rough stand-in for a hot or concentrated bath, and its own entropy is counted in the energy. Bringing molecules together costs a gas's entropy here, so a barrier from the separate reactants probably grows too fast with temperature, by roughly 15 kJ/mol in 100 K, and these rates give no reliable activation energy."}, "known_errors": "These calculations missed their check against measurements, in every method. On 31 measured rates of molecules in water, ωB97M-V's barriers are 13 kJ/mol (17%) off on average, which is over a hundredfold in rate. It orders 49 of 53 clearly different pairs of molecules' rates rightly, but its differences are about as far off as the measured ones are large. Against 19 etch rates of Si, Ge and their compounds, each taken as one site's barrier, it's 27 kJ/mol (30%) off, and orders only 16 of 21 clear pairs rightly, so it doesn't predict selectivities. Its 22 activation energies are 30 kJ/mol (51%) too low on average. No molecule tested an oxidation, fluoride's attack on Si, or any bond of Si or Ge but Si–O, and nothing tested HfO₂, ZrO₂, a low-k film or any III–V compound but AlN. For metals, ωB97M-V's barriers are 15 kJ/mol (29%) too low on average for eight exchanges on dissolved Al and Ga. Against nine etch rates of metals' oxides they are 44 (54%) too low, and order only 8 of 14 clear pairs rightly. In our own tests, three new searches in place of the one, with an earlier and less thorough way of following them up, moved 102 barriers by 4 kJ/mol (6%) on average, 13 of them by over 10, and by at most 26. Converging and vibrating the structures again in a triple-zeta basis on every atom moved 21 smaller cases' barriers by 1.2 kJ/mol (1.4%) on average, and by at most 4. The forces leave out the grid's response. Adding it, on a finer grid, moved 34 structures' free energies by 0.3 kJ/mol on average (0.4% of a typical barrier), and by at most 3.", "separate_reactants": {"about": "The zero of every level is the cluster alone at 1 mol/L, and the etchant together with its waters at 1 mol/L, each in the continuum. That leaves out the coming together of HF and H₃O⁺ from a dilute bath, whose free energy is +21 kJ/mol by ωB97M-V at 1 mol/L, from three waters round each. The cluster's form has NH₂(Sc)(Sc) and OH(Sc) in place of the named form's NH(Sc)(Sc) and OH₂(Sc), since none was found that is clearly lower by ωB97M-V. Its metal has taken up no more water there, so the other levels include any that it then binds.", "cluster": {"centre": "Sc6", "centre's_charge": 1.43, "centre's_neighbours": [{"atoms": "Sc6–N5", "group": "NH₂(Sc), which leaves", "length_ang": 2.185, "bond_order": 0.46, "charge": -1.04, "hydrogen_bonds_accepted": 0}, {"atoms": "Sc6–O7", "group": "OH", "length_ang": 1.953, "bond_order": 0.78, "charge": -0.93, "hydrogen_bonds_accepted": 0, "angle_from_the_leaving_atom": 105}, {"atoms": "Sc6–O8", "group": "OH", "length_ang": 2.018, "bond_order": 0.6, "charge": -0.88, "hydrogen_bonds_accepted": 1, "angle_from_the_leaving_atom": 102}, {"atoms": "Sc6–O9", "group": "OH", "length_ang": 1.95, "bond_order": 0.81, "charge": -0.91, "hydrogen_bonds_accepted": 0, "angle_from_the_leaving_atom": 110}], "highest_filled_eV": -10.562, "lowest_empty_eV": 0.489}, "etchant_with_its_waters": {"molecules": "HF + H₃O⁺ + 3 H₂O", "highest_filled_eV": -12.274, "imaginary_modes_counted_as_real_per_cm": ["30i"]}}, "mechanism": "binding first: the metal takes a new group, beside its waters or in place of one, and the bond breaks afterwards", "lowest_path_found": [{"point": "the reactants' complex", "molecules": "Sc₂H₁₉NO₁₀²⁺ + F⁻", "free_energy_at_25_C_kJ_per_mol": {"ωB97M-V": -173.8, "PBE0-D3(BJ)": -142.0, "r²SCAN-D4": -156.7, "LC-ωPBE-D3(BJ)": -162.3, "ωB97M-V in C-PCM": -205.5}, "energy_without_thermal_terms_by_ωB97M-V_kJ_per_mol": -260.4, "centre": "Sc6", "centre's_charge": 1.39, "centre's_neighbours": [{"atoms": "Sc6–N5", "group": "NH₂(Sc), which leaves", "length_ang": 2.18, "bond_order": 0.49, "charge": -0.99, "hydrogen_bonds_accepted": 0}, {"atoms": "Sc6–O3", "group": "OH", "length_ang": 1.954, "bond_order": 0.82, "charge": -0.89, "hydrogen_bonds_accepted": 0, "angle_from_the_leaving_atom": 100}, {"atoms": "Sc6–O7", "group": "OH₂", "length_ang": 2.219, "bond_order": 0.3, "charge": -0.76, "hydrogen_bonds_accepted": 0, "angle_from_the_leaving_atom": 100}, {"atoms": "Sc6–O8", "group": "OH₂", "length_ang": 2.167, "bond_order": 0.37, "charge": -0.74, "hydrogen_bonds_accepted": 0, "angle_from_the_leaving_atom": 84}, {"atoms": "Sc6–O9", "group": "OH₂", "length_ang": 2.252, "bond_order": 0.31, "charge": -0.69, "hydrogen_bonds_accepted": 0, "angle_from_the_leaving_atom": 172}, {"atoms": "Sc6–O11", "group": "OH₂", "length_ang": 2.191, "bond_order": 0.35, "charge": -0.74, "hydrogen_bonds_accepted": 0, "angle_from_the_leaving_atom": 85}]}, {"point": "saddle 1", "what": "Between the two ends of its descents, Sc6–F10 forms.", "unstable_mode_per_cm": "110i", "that_mode_mostly_changes": ["Sc6–F10"], "free_energy_at_25_C_kJ_per_mol": {"ωB97M-V": -144.2, "PBE0-D3(BJ)": -118.2, "r²SCAN-D4": -131.5, "LC-ωPBE-D3(BJ)": -132.3, "ωB97M-V in C-PCM": -169.4}, "energy_without_thermal_terms_by_ωB97M-V_kJ_per_mol": -242.1, "centre": "Sc6", "centre's_charge": 1.4, "centre's_neighbours": [{"atoms": "Sc6–N5", "group": "NH₂(Sc), which leaves", "length_ang": 2.186, "bond_order": 0.47, "charge": -1.0, "hydrogen_bonds_accepted": 0}, {"atoms": "Sc6–O8", "group": "OH", "length_ang": 2.008, "bond_order": 0.64, "charge": -0.86, "hydrogen_bonds_accepted": 1, "angle_from_the_leaving_atom": 90}, {"atoms": "Sc6–O9", "group": "OH₂", "length_ang": 2.222, "bond_order": 0.31, "charge": -0.74, "hydrogen_bonds_accepted": 0, "angle_from_the_leaving_atom": 147}, {"atoms": "Sc6–F10", "group": "F", "length_ang": 2.946, "bond_order": 0.08, "charge": -0.65, "hydrogen_bonds_accepted": 3, "angle_from_the_leaving_atom": 91}, {"atoms": "Sc6–O11", "group": "OH₂", "length_ang": 2.247, "bond_order": 0.29, "charge": -0.73, "hydrogen_bonds_accepted": 0, "angle_from_the_leaving_atom": 84}, {"atoms": "Sc6–O14", "group": "OH", "length_ang": 1.939, "bond_order": 0.85, "charge": -0.89, "hydrogen_bonds_accepted": 0, "angle_from_the_leaving_atom": 108}]}, {"point": "intermediate 1", "what": "an intermediate with the bond whole, and a new group other than water on the metal", "molecules": "Sc₂H₁₇NO₉F⁺ + H₂O", "free_energy_at_25_C_kJ_per_mol": {"ωB97M-V": -206.4, "PBE0-D3(BJ)": -173.1, "r²SCAN-D4": -187.8, "LC-ωPBE-D3(BJ)": -193.4, "ωB97M-V in C-PCM": -241.5}, "energy_without_thermal_terms_by_ωB97M-V_kJ_per_mol": -297.4, "centre": "Sc6", "centre's_charge": 1.4, "centre's_neighbours": [{"atoms": "Sc6–N5", "group": "NH₂(Sc), which leaves", "length_ang": 2.187, "bond_order": 0.48, "charge": -0.99, "hydrogen_bonds_accepted": 0}, {"atoms": "Sc6–O7", "group": "OH₂", "length_ang": 2.278, "bond_order": 0.28, "charge": -0.7, "hydrogen_bonds_accepted": 0, "angle_from_the_leaving_atom": 172}, {"atoms": "Sc6–O8", "group": "OH₂", "length_ang": 2.253, "bond_order": 0.29, "charge": -0.74, "hydrogen_bonds_accepted": 0, "angle_from_the_leaving_atom": 85}, {"atoms": "Sc6–O9", "group": "OH₂", "length_ang": 2.209, "bond_order": 0.31, "charge": -0.76, "hydrogen_bonds_accepted": 0, "angle_from_the_leaving_atom": 97}, {"atoms": "Sc6–F10", "group": "F", "length_ang": 1.937, "bond_order": 0.65, "charge": -0.62, "hydrogen_bonds_accepted": 0, "angle_from_the_leaving_atom": 99}, {"atoms": "Sc6–O11", "group": "OH", "length_ang": 2.025, "bond_order": 0.61, "charge": -0.89, "hydrogen_bonds_accepted": 1, "angle_from_the_leaving_atom": 89}], "imaginary_modes_counted_as_real_per_cm": ["92i"]}, {"point": "saddle 2", "what": "Between the two ends of its descents, Sc6–N5 breaks and H20 moves from O7 to N5.", "unstable_mode_per_cm": "843i", "that_mode_mostly_changes": ["N5–H20", "O7–H20"], "free_energy_at_25_C_kJ_per_mol": {"ωB97M-V": -152.5, "PBE0-D3(BJ)": -130.5, "r²SCAN-D4": -149.3, "LC-ωPBE-D3(BJ)": -144.8, "ωB97M-V in C-PCM": -183.7}, "energy_without_thermal_terms_by_ωB97M-V_kJ_per_mol": -234.9, "centre": "Sc6", "centre's_charge": 1.44, "centre's_neighbours": [{"atoms": "Sc6–N5", "group": "NH₂(Sc), which leaves", "length_ang": 2.711, "bond_order": 0.15, "charge": -0.96, "hydrogen_bonds_accepted": 1}, {"atoms": "Sc6–O7", "group": "OH₂", "length_ang": 2.149, "bond_order": 0.38, "charge": -0.8, "hydrogen_bonds_accepted": 0, "angle_from_the_leaving_atom": 61}, {"atoms": "Sc6–O8", "group": "OH₂", "length_ang": 2.195, "bond_order": 0.33, "charge": -0.73, "hydrogen_bonds_accepted": 0, "angle_from_the_leaving_atom": 78}, {"atoms": "Sc6–F10", "group": "F", "length_ang": 1.907, "bond_order": 0.71, "charge": -0.59, "hydrogen_bonds_accepted": 0, "angle_from_the_leaving_atom": 159}, {"atoms": "Sc6–O11", "group": "OH₂", "length_ang": 2.158, "bond_order": 0.36, "charge": -0.75, "hydrogen_bonds_accepted": 0, "angle_from_the_leaving_atom": 103}, {"atoms": "Sc6–O13", "group": "OH", "length_ang": 2.004, "bond_order": 0.64, "charge": -0.88, "hydrogen_bonds_accepted": 1, "angle_from_the_leaving_atom": 82}], "other_changing_bonds": [{"atoms": "N5–H20", "length_ang": 1.407, "bond_order": 0.33}, {"atoms": "O7–H20", "length_ang": 1.136, "bond_order": 0.49}]}, {"point": "the products' complex", "molecules": "ScH₁₁NO₅⁺ + ScH₈O₅F", "free_energy_at_25_C_kJ_per_mol": {"ωB97M-V": -273.0, "PBE0-D3(BJ)": -237.5, "r²SCAN-D4": -256.9, "LC-ωPBE-D3(BJ)": -260.5, "ωB97M-V in C-PCM": -314.4}, "energy_without_thermal_terms_by_ωB97M-V_kJ_per_mol": -351.1, "centre": "Sc6", "centre's_charge": 1.39, "centre's_neighbours": [{"atoms": "Sc6–N5", "group": "NH₃(Sc), which leaves", "length_ang": 6.317, "bond_order": 0, "charge": -0.81, "hydrogen_bonds_accepted": 0}, {"atoms": "Sc6–O7", "group": "OH₂", "length_ang": 2.204, "bond_order": 0.32, "charge": -0.76, "hydrogen_bonds_accepted": 0}, {"atoms": "Sc6–O8", "group": "OH₂", "length_ang": 2.293, "bond_order": 0.26, "charge": -0.71, "hydrogen_bonds_accepted": 0}, {"atoms": "Sc6–O9", "group": "OH", "length_ang": 2.019, "bond_order": 0.62, "charge": -0.87, "hydrogen_bonds_accepted": 1}, {"atoms": "Sc6–F10", "group": "F", "length_ang": 1.949, "bond_order": 0.62, "charge": -0.64, "hydrogen_bonds_accepted": 0}, {"atoms": "Sc6–O11", "group": "OH", "length_ang": 2.017, "bond_order": 0.63, "charge": -0.86, "hydrogen_bonds_accepted": 1}, {"atoms": "Sc6–O12", "group": "OH₂", "length_ang": 2.282, "bond_order": 0.27, "charge": -0.71, "hydrogen_bonds_accepted": 0}]}], "barrier": {"at_25_C_kJ_per_mol": {"ωB97M-V": 53.9, "PBE0-D3(BJ)": 42.6, "r²SCAN-D4": 38.5, "LC-ωPBE-D3(BJ)": 48.6, "ωB97M-V in C-PCM": 57.8}, "range_over_the_methods_kJ_per_mol": 19.3, "that_range_as_percent_of_ωB97M-V's_barrier": 36, "by_ωB97M-V_it_runs": "from intermediate 1 to saddle 2", "its_parts_by_ωB97M-V_kJ_per_mol": {"energy_in_a_vacuum": 79.3, "the_continuum": -16.8, "zero_point_energy": -10.6, "thermal_enthalpy": -2.9, "minus_T_times_entropy": 4.9}, "the_same_rise_by_the_structures'_B3LYP-D4_kJ_per_mol": 49.6}, "rates": [{"celsius": 25, "barrier_by_ωB97M-V_kJ_per_mol": 53.9, "log10_of_the_rate_per_second_with_1_mol_per_L_of_etchant_with_its_parts_together": {"ωB97M-V": 3.3, "PBE0-D3(BJ)": 5.3, "r²SCAN-D4": 6.0, "LC-ωPBE-D3(BJ)": 4.3, "ωB97M-V in C-PCM": 2.7}}, {"celsius": 80, "barrier_by_ωB97M-V_kJ_per_mol": 55.0, "log10_of_the_rate_per_second_with_1_mol_per_L_of_etchant_with_its_parts_together": {"ωB97M-V": 4.7, "PBE0-D3(BJ)": 6.4, "r²SCAN-D4": 7.0, "LC-ωPBE-D3(BJ)": 5.5, "ωB97M-V in C-PCM": 4.2}}], "net_reaction": {"about": "That bond's reaction with the neutral reagent, between separate molecules in the continuum with no explicit water, each at 1 mol/L but for water, which is pure. The form of [OH][Sc]([OH])(<-[OH2])[NH][Sc]([OH])([OH])<-[OH2] that is used has NH₂(Sc)(Sc) and OH(Sc) in place of the named form's NH(Sc)(Sc) and OH₂(Sc), since none was found that is clearly lower by ωB97M-V. The form of [NH2][Sc]([OH])([OH])<-[OH2] that is used has NH₃(Sc) and OH(Sc) in place of the named form's NH₂(Sc) and OH₂(Sc), since none was found that is clearly lower by ωB97M-V. Against eight measured equilibria, ωB97M-V's net reactions are 28 kJ/mol (109%) too favourable for the four in which HF replaces a borate's OH, and 6 (47%) off on average for the rest. Against the NBS tables (Wagman et al., J. Phys. Chem. Ref. Data 11, Suppl. 2, 1982), ωB97M-V in SMD hydrates a lone HF 14 kJ/mol (43%) too weakly, and a water 4 kJ/mol (16%) too strongly, which by itself makes the side with HF too high.", "smiles": "F + [OH][Sc]([OH])(<-[OH2])[NH][Sc]([OH])([OH])<-[OH2] >> [NH2][Sc]([OH])([OH])<-[OH2] + [OH][Sc]([OH])(<-[OH2])[F]", "free_energy_at_25_C_kJ_per_mol": {"ωB97M-V": -114.1, "PBE0-D3(BJ)": -106.3, "r²SCAN-D4": -113.3, "LC-ωPBE-D3(BJ)": -114.4, "CCSD(T)": -110.7, "ωB97M-V in C-PCM": -108.2}, "energy_without_thermal_terms_by_ωB97M-V_kJ_per_mol": -104.5}, "starts_in_the_search": 10920, "series": ["M(OH)₂(H₂O)–NHM(OH)₂(H₂O), in which what changes is the element M", "Sc(OH)₂(H₂O)–NHSc(OH)₂(H₂O) with each etchant"], "structures_ang": {"the separate cluster": ["O 0.676 -2.477 -1.333", "Sc -0.095 -1.773 0.285", "O -0.111 -2.988 1.796", "O -2.043 -0.980 -0.039", "N 0.978 0.025 0.777", "Sc 0.235 1.814 -0.232", "O 0.861 1.651 -2.075", "O -1.761 1.523 -0.193", "O 0.796 3.400 0.752", "H 1.103 -3.301 -1.598", "H 0.309 -3.852 1.901", "H -2.039 0.060 -0.121", "H -2.617 -1.335 -0.735", "H 1.970 -0.083 0.538", "H 1.646 2.041 -2.483", "H -2.345 2.032 0.388", "H 0.958 0.181 1.791", "H 1.479 4.062 0.579"], "the reactants' complex": ["O -1.769 2.331 0.169", "Sc 0.278 1.673 -0.390", "O -0.603 -3.348 -1.315", "O 1.999 0.918 -1.132", "N -0.691 -0.202 -0.978", "Sc -0.062 -2.033 0.025", "O 0.976 -1.160 1.781", "O -1.876 -1.738 1.173", "O 0.427 -3.827 1.295", "F -2.933 0.480 1.352", "O 1.883 -1.638 -0.904", "O 0.948 3.800 -0.116", "O -0.271 2.614 -2.381", "O 0.700 1.361 1.557", "H -2.281 1.604 0.681", "H 0.112 2.223 -3.182", "H 2.027 -2.045 -1.772", "H 0.900 -0.135 1.767", "H -1.709 -0.104 -0.938", "H 1.917 -1.365 1.883", "H -1.947 -2.182 2.032", "H 0.549 -3.772 2.256", "H 0.038 -4.697 1.114", "H 2.864 1.322 -0.973", "H -1.846 3.145 0.688", "H 2.029 -0.628 -1.024", "H -0.512 -4.310 -1.321", "H 1.598 4.022 0.569", "H 1.150 4.364 -0.880", "H -1.214 2.741 -2.574", "H -2.323 -0.808 1.271", "H 0.115 1.723 2.238", "H -0.475 -0.329 -1.972"], "saddle 1": ["O 1.361 0.330 1.500", "Sc -0.375 -1.038 1.585", "O 1.004 -2.391 0.553", "O -1.378 0.760 2.289", "N -1.276 -0.590 -0.355", "Sc -0.915 1.275 -1.436", "O 0.640 -1.359 3.582", "O -1.138 2.297 0.278", "O 0.590 2.740 -2.158", "F 1.958 1.138 -0.804", "O -0.081 -0.079 -3.023", "O 1.933 -1.267 -1.675", "O -1.662 -2.356 2.207", "O -2.501 1.681 -2.476", "H 1.363 1.077 2.117", "H 0.681 -3.287 0.370", "H -2.309 0.675 2.548", "H -3.207 2.285 -2.206", "H -2.287 -0.576 -0.175", "H 0.446 -2.146 4.115", "H -1.160 3.258 0.373", "H 1.374 2.286 -1.733", "H 0.769 2.782 -3.111", "H 1.582 -1.167 3.709", "H 1.615 0.703 0.596", "H 0.229 0.343 -3.840", "H 1.399 -2.051 -0.301", "H 2.093 -0.333 -1.349", "H 2.763 -1.575 -2.067", "H -1.713 -2.865 3.027", "H -1.335 1.473 1.544", "H 0.672 -0.639 -2.700", "H -1.134 -1.386 -0.983"], "intermediate 1": ["O -2.092 -1.695 2.280", "Sc -0.499 -0.210 1.625", "O -1.831 1.278 1.793", "O -1.434 2.834 -0.359", "N -0.965 -0.626 -0.470", "Sc 0.564 -0.387 -2.015", "O 2.073 0.185 -3.623", "O -0.482 1.550 -2.493", "O 1.861 1.015 -0.905", "F -0.348 -1.284 -3.469", "O 1.615 -1.905 -1.184", "O 0.001 -0.560 3.798", "O 0.835 -1.972 1.280", "O 1.094 1.028 1.524", "H -1.829 -2.628 2.329", "H -2.781 1.130 1.900", "H -0.840 3.542 -0.066", "H 2.982 0.414 -3.371", "H -1.803 -0.098 -0.724", "H -1.588 2.268 0.453", "H -0.839 2.045 -1.697", "H 1.203 -2.014 0.328", "H 1.596 1.084 0.087", "H 2.147 -0.363 -4.420", "H -2.925 -1.687 1.782", "H 1.612 -2.783 -1.592", "H 1.919 1.922 -1.240", "H -0.332 -1.346 4.261", "H 0.926 -0.458 4.075", "H 1.585 -2.097 1.880", "H -1.213 1.502 -3.127", "H 1.028 1.926 1.878", "H -1.243 -1.612 -0.520"], "saddle 2": ["O 0.754 -1.201 -1.494", "Sc 1.405 0.066 -0.075", "O 2.006 -1.385 1.161", "O 0.779 1.876 -1.188", "N -0.380 0.608 1.157", "Sc -2.455 0.313 -0.562", "O -2.850 1.009 1.432", "O -2.236 -1.709 0.261", "O 2.605 1.519 1.194", "F -4.261 0.161 -1.157", "O -1.535 -0.584 -2.296", "O -0.243 -2.756 1.626", "O -1.800 2.098 -1.195", "O 3.278 0.282 -1.317", "H 0.908 -2.154 -1.427", "H -0.226 2.039 -1.237", "H 2.783 2.404 0.838", "H 3.482 -0.427 -1.947", "H -2.539 -2.438 -0.302", "H -1.729 0.838 1.485", "H 0.622 -2.264 1.500", "H 3.441 1.217 1.585", "H 2.470 -1.218 1.993", "H -3.286 0.399 2.047", "H -0.571 -0.888 -2.044", "H -1.462 -0.031 -3.089", "H -0.175 0.012 1.966", "H -0.073 1.546 1.438", "H -0.418 -2.732 2.578", "H -2.094 2.909 -0.754", "H 1.142 2.041 -2.071", "H 4.119 0.523 -0.898", "H -1.460 -2.073 0.792"], "the products' complex": ["O 2.891 -0.138 -2.589", "Sc 1.106 0.272 -1.865", "O -1.057 0.479 -1.549", "O 1.544 1.138 -0.106", "N 1.029 2.376 -2.821", "Sc -1.324 -0.681 2.181", "O 0.720 0.141 2.096", "O -0.340 -1.904 3.853", "O -1.907 0.701 0.830", "F -3.064 -1.345 2.755", "O -0.844 -2.126 0.859", "O -1.498 0.801 3.907", "O 0.292 -0.478 -3.847", "O 0.855 -1.692 -0.973", "H -2.159 1.602 1.075", "H -1.697 -0.065 -2.031", "H 1.838 2.053 -0.001", "H 0.162 -1.892 -0.232", "H 0.956 2.345 -3.841", "H 1.072 0.550 1.223", "H -0.385 -2.869 3.764", "H -1.419 0.588 -0.587", "H 3.107 -0.584 -3.419", "H 0.876 -0.463 -4.621", "H -0.921 1.581 3.902", "H -0.614 -1.713 4.765", "H 1.449 -0.355 2.496", "H -2.378 1.124 4.160", "H 0.229 2.921 -2.488", "H -0.587 -0.225 -4.171", "H -1.443 -2.857 0.655", "H 1.647 -2.213 -0.774", "H 1.865 2.927 -2.607"]}, "run_times": ["search by a learned potential (OrbMol-v2) plus a model of solvation (33 atoms): 1,129 s on 32 vCPUs (AMD EPYC).", "convergence of saddles, with the descents to their ends, by B3LYP-D4 in C-PCM water, in PySCF, 5 runs (33 atoms): 746 to 1,711 s each on 16 vCPUs (AMD EPYC, Intel Xeon).", "relaxation of the lowest candidates by B3LYP-D4 in C-PCM water, in PySCF, 7 runs (33 atoms): 329 to 838 s each on 16 vCPUs (AMD EPYC).", "search by a learned potential (OrbMol-v2) plus a model of solvation, 10 runs (11 to 33 atoms): 44 to 2,002 s each on 16 vCPUs (AMD EPYC, Intel Xeon).", "vibrations by B3LYP-D4 in C-PCM water, in PySCF, 5 runs (33 atoms): 1,256 to 3,051 s each on 32 vCPUs (AMD EPYC, Intel Xeon).", "def2-TZVPD single points in PySCF, in four functionals in SMD water, and in ωB97M-V also in C-PCM and a vacuum, 9 runs (33 atoms): 1,190 to 1,526 s each on 8 vCPUs (AMD EPYC, Intel Xeon).", "relaxation of the lowest candidates by B3LYP-D4 in C-PCM water, in PySCF (18 atoms): 319 s on 8 vCPUs (AMD EPYC).", "vibrations by B3LYP-D4 in C-PCM water, in PySCF (18 atoms): 409 s on 16 vCPUs (AMD EPYC).", "relaxation of the lowest candidates by B3LYP-D4 in C-PCM water, in PySCF, 8 runs (2 to 15 atoms): 12 to 165 s each on 4 vCPUs (AMD EPYC, Intel Xeon).", "vibrations by B3LYP-D4 in C-PCM water, in PySCF, 4 runs (2 to 15 atoms): 7 to 311 s each on 4 vCPUs (AMD EPYC).", "search by a learned potential (OrbMol-v2) plus a model of solvation, 2 runs (2 to 9 atoms): 11 to 259 s each on 4 vCPUs (AMD EPYC).", "def2-TZVPD single points in PySCF, in four functionals in SMD water, and in ωB97M-V also in C-PCM and a vacuum, 5 runs (2 to 18 atoms): 11 to 588 s each on 4 vCPUs (AMD EPYC)."]}